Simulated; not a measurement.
{"material": "7 layers of BN, stacked as Ab Bc Ca Ab Bc Ca Ab", "series": ["7 layers of BN: the stacking changes", "BN in rhombohedral (ABC) stacking: the number of layers changes"], "method": "Plane-wave PAW DFT in VASP, with static nuclei and a dipole correction, for a free-standing stack. It's relaxed in r²SCAN+rVV10 at 550 eV and 15×15 k-points, and again in each of rev-vdW-DF2, optB86b-vdW and LDA, on that method's own lattice. The lattice is the lone layer's. HSE06-D3(BJ) gives single points on the r²SCAN+rVV10 structures, at 450 eV and 9×9 k-points. Levels are generalised Kohn–Sham ones, on the mesh and the lines of symmetry, or for HSE06 on its mesh and at the main method's edges and valleys. Spin–orbit coupling is left out unless it's named, and starts with spin were tried in r²SCAN+rVV10. Each layer's type of structure is assumed, and it may never have been made in that form. The stacking is chosen, and keeps its threefold symmetry. It needn't be the lowest. The FFT grids are set by hand, so that compared runs share them, and VASP warns wherever one is under its accurate size.", "definitions": "A stacking's letters are its planes' sites from the bottom, with capitals for the anions and a space between layers. Two layers are parallel if the sites run the same way from the first plane of each to its second. The binding energy is against the layers alone on the same lattice, per area of one interface, and a spacing is between the facing planes of atoms. The potential's step is the electrostatic potential in the vacuum above less that below, and so is positive where the dipole points up. An electron's vacuum level is that much higher below than above. The polarisation is the dipole per area, which is ε₀ times the step. The moved electrons are those that cross the middle of a gap as the layers are put together.", "known_errors": ["Against measurements, r²SCAN+rVV10's mean absolute error, as a share of their mean, is 16% for the steps of BN's and four dichalcogenides' parallel stacks of 2 to 6 layers (chiefly Wang et al., arXiv:2108.07659, and Cao et al., arXiv:2407.20303; 14 values, mostly too low; 18% in changes between like cases, with 13 of 16 the right way; mark met); 0.3% for hexagonal layers' lattice constants, against their bulk crystals' (11 values, mostly too high; 2.2% in changes between like cases, with 53 of 53 the right way; mark met); 1.6% for the distances between layers' middles, against their bulk crystals' (13 values, mostly too high; 3.4% in changes between like cases, with 67 of 67 the right way; mark met). The marks are our own, and were set beforehand.", "r²SCAN+rVV10's steps are 10% off measured ones in bilayers and 20% in thicker stacks, for BN and dichalcogenides. It puts MoS₂'s above those of WS₂, MoSe₂ and WSe₂, where the one study of all four puts it lowest.", "The LDA has no long-range dispersion. Its binding energies in an early sample of bilayers differ from r²SCAN+rVV10's by 34% (144 cases, mostly below, and 50% at worst).", "Band edges and gaps weren't checked against measurements. These methods' gaps, HSE06's included, are usually under a free layer's quasiparticle gap."], "layers": [{"layer": "BN", "structure": "a flat honeycomb", "r²SCAN+rVV10": {"own_lattice_constant_A": 2.498, "strain_percent": 0.0, "size_of_its_own_step_V": 0.0}}], "each_layer_against_the_one_below": ["parallel", "parallel", "parallel", "parallel", "parallel", "parallel"], "lattice_constant_A": {"r²SCAN+rVV10": 2.498, "rev-vdW-DF2": 2.509, "optB86b-vdW": 2.51, "LDA": 2.489}, "binding_energy_meV_per_A2": {"r²SCAN+rVV10": 21.8, "LDA": 10.26}, "spacings_from_the_bottom_A": {"r²SCAN+rVV10": [3.277, 3.263, 3.26, 3.26, 3.263, 3.277], "rev-vdW-DF2": [3.272, 3.261, 3.26, 3.26, 3.261, 3.272], "optB86b-vdW": [3.258, 3.249, 3.248, 3.248, 3.249, 3.258], "LDA": [3.227, 3.232, 3.232, 3.232, 3.232, 3.228]}, "potential's_step_mV": {"r²SCAN+rVV10": 739.1, "rev-vdW-DF2": 842.7, "optB86b-vdW": 871.8, "LDA": 890.6, "HSE06-D3(BJ)": 701.5}, "methods_agree_on_its_sign": "yes", "polarisation_pC_per_m": {"r²SCAN+rVV10": 6.544, "rev-vdW-DF2": 7.461, "optB86b-vdW": 7.719, "LDA": 7.886, "HSE06-D3(BJ)": 6.211}, "rise_of_the_mean_potential_at_the_atoms_from_each_layer_to_the_next_mV": {"r²SCAN+rVV10": [143.4, 126.8, 125.7, 124.9, 122.1, 93.6], "rev-vdW-DF2": [163.1, 143.6, 142.2, 141.9, 140.1, 108.0], "rev-vdW-DF2 with spin–orbit coupling": [163.1, 143.6, 142.2, 141.9, 140.0, 108.0], "optB86b-vdW": [163.3, 147.8, 147.0, 146.7, 145.2, 117.9], "LDA": [163.5, 148.0, 148.0, 147.9, 147.9, 131.3], "HSE06": [133.7, 120.1, 118.1, 119.8, 116.0, 91.1]}, "electrons_moved_up_across_each_gap_1e12_per_cm2": {"r²SCAN+rVV10": [-3.27, -3.22, -3.24, -3.24, -3.21, -2.95]}, "gap_eV": {"r²SCAN+rVV10": 4.28, "rev-vdW-DF2": 3.588, "rev-vdW-DF2 with spin–orbit coupling": 3.588, "optB86b-vdW": 3.58, "LDA": 3.437, "HSE06": 5.046}, "valence_and_conduction_edges_against_the_vacuum_above_eV": {"r²SCAN+rVV10": [-5.355, -1.074], "rev-vdW-DF2": [-5.196, -1.607], "rev-vdW-DF2 with spin–orbit coupling": [-5.196, -1.607], "optB86b-vdW": [-5.136, -1.556], "LDA": [-5.246, -1.81], "HSE06": [-5.923, -0.877]}, "their_places": {"r²SCAN+rVV10": ["K, with 100%, 0%, 0%, 0%, 0%, 0% and 0% on the layers from the bottom", "M, with 0%, 0%, 2%, 10%, 24%, 37% and 26% on the layers from the bottom"], "rev-vdW-DF2 with spin–orbit coupling": ["K, with 100%, 0%, 0%, 0%, 0%, 0% and 0% on the layers from the bottom", "M, with 0%, 0%, 2%, 7%, 21%, 39% and 32% on the layers from the bottom"], "HSE06": ["K, with 100%, 0%, 0%, 0%, 0%, 0% and 0% on the layers from the bottom", "M, with 0%, 0%, 3%, 10%, 24%, 37% and 26% on the layers from the bottom"]}, "r²SCAN+rVV10_structure": {"cell_A": [[2.1632, -1.2489, 0.0], [2.1632, 1.2489, 0.0], [0.0, 0.0, 34.0]], "fractional_positions": {"N": "0.0000 0.0000 0.2117; 0.3333 0.3333 0.3081; 0.6667 0.6667 0.4041; 0.0000 0.0000 0.5000; 0.3333 0.3333 0.5959; 0.6667 0.6667 0.6918; 0.0000 0.0000 0.7883", "B": "0.3333 0.3333 0.2118; 0.6667 0.6667 0.3082; 0.0000 0.0000 0.4041; 0.3333 0.3333 0.5000; 0.6667 0.6667 0.5959; 0.0000 0.0000 0.6919; 0.3333 0.3333 0.7882"}}, "run_times": ["r²SCAN+rVV10 relaxation in VASP, 3 runs (2 atoms): 38 to 112 s each on 8 vCPUs (AMD EPYC).", "r²SCAN+rVV10 relaxation in VASP (14 atoms): 1,043 s on 16 vCPUs (AMD EPYC).", "r²SCAN+rVV10 single point and bands in VASP (14 atoms): 262 s on 32 vCPUs (AMD EPYC).", "rev-vdW-DF2 relaxation in VASP, 2 runs (2 atoms): 56 to 77 s each on 8 vCPUs (AMD EPYC).", "rev-vdW-DF2 relaxation in VASP (14 atoms): 595 s on 16 vCPUs (AMD EPYC).", "rev-vdW-DF2 single point and bands in VASP (14 atoms): 147 s on 32 vCPUs (AMD EPYC).", "rev-vdW-DF2 single point and bands with spin–orbit coupling in VASP (14 atoms): 653 s on 32 vCPUs (AMD EPYC).", "optB86b-vdW relaxation in VASP, 2 runs (2 atoms): 58 to 76 s each on 8 vCPUs (AMD EPYC).", "optB86b-vdW relaxation in VASP (14 atoms): 444 s on 16 vCPUs (AMD EPYC).", "optB86b-vdW single point and bands in VASP (14 atoms): 152 s on 32 vCPUs (AMD EPYC).", "LDA relaxation in VASP, 2 runs (2 atoms): 16 to 17 s each on 8 vCPUs (AMD EPYC).", "LDA relaxation in VASP (14 atoms): 281 s on 16 vCPUs (AMD EPYC).", "LDA single point and bands in VASP (14 atoms): 94 s on 32 vCPUs (AMD EPYC).", "r²SCAN+rVV10 single points with spin in VASP (14 atoms): 1,201 s on 16 vCPUs (AMD EPYC).", "r²SCAN+rVV10 single points of the layers, together and alone, in VASP (14 atoms): 630 s on 16 vCPUs (AMD EPYC).", "HSE06-D3(BJ) single point in VASP (14 atoms): 906 s on 32 vCPUs (AMD EPYC)."]}